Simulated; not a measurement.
{"formula": "Y8InSb3Te4", "space_group": "R-3m", "property": "Bader charges", "method": {"name": "r²SCAN+rVV10, with Bader's analysis of the density", "program": "our DFT code", "known_error": "In our tests on over 100 crystals, our DFT code's and VASP's mean charges of an element differed by 0.01 e in the median, and by about 0.3 e at most, in perchlorates, where our DFT code's match a calculation with all the electrons."}, "notes": ["A Bader charge is not an oxidation state: in a salt it's usually smaller, and in an alloy it also counts how the atoms share the space.", "Our own script averages the atoms' charges, and gives any maximum of the density on a bond between two like atoms of a non-metal or metalloid to those atoms.", "Electrons between the atoms, as in an electride, count as an atom's unless the density has a maximum there.", "The values leave out spin–orbit coupling."], "structure": {"cell": {"a": 8.73, "c": 21.434}, "sites": [["Y", "6c", 0, 0, 0.2541], ["Y", "18h", 0.1641, 0.8359, 0.079], ["In", "3a", 0, 0, 0], ["Sb", "9e", 0.5, 0, 0], ["Te", "3b", 0, 0, 0.5], ["Te", "9d", 0.5, 0, 0.5]], "relaxed_in": "r²SCAN+rVV10", "starting_structure": "a calculated one from the Alexandria database"}, "values": {"mean_charges_e": {"Y": 1.69, "In": -2.04, "Sb": -1.85, "Te": -1.48}, "mean_basin_volumes_Å3": {"Y": 17.2, "In": 41.0, "Sb": 41.9, "Te": 41.9}}, "ground_state": {"method": "r²SCAN+rVV10", "program": "our DFT code", "energy_above_hull_meV_per_atom": 12, "magnetic_order": "none"}, "run_times": {"this_property": ["Our DFT code, r²SCAN+rVV10 single point with Bader charges (16 atoms, 8×8×8 k-mesh): 31 s on 16 vCPUs (AMD EPYC)."]}}